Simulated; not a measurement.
{"formula": "CaCu2O4", "space_group": "Pmna", "property": "band gap", "method": {"name": "HSE06, without phonons or spin–orbit coupling, but for the values that name the coupling", "program": "dft", "known_error": "In our one test on a compound with trivalent Cu, Ag or Au, the mixed-valent AgO, HSE06's gap was a few tenths of an eV narrower than the measured one, though it often overstates other metals' gaps between d levels."}, "notes": ["If this gap lies between the filled and the empty d levels of Cu, HSE06 may overstate it, since in pyrite it sets such levels over 1 eV farther apart than GW does (Zhang and Jiang, 2021, Front. Chem. 9, 747972).", "HSE06's band edges were sought on its k-mesh, at points where the ground state's bands lie at or near their edges, and where its own levels pointed to a narrower gap. So a place that symmetry doesn't fix is usually taken from those bands, and is only rough.", "Coordinates of k are in the reciprocal axes of the conventional cell."], "structure": {"cell": {"a": 5.255, "b": 3.939, "c": 8.232}, "sites": [["Ca", "2a", 0, 0, 0], ["Cu", "4h", 0, 0.3242, 0.3596], ["O", "4f", 0.2681, 0.5, 0], ["O", "4g", 0.25, 0.0998, 0.25]], "relaxed_in": "r²SCAN", "starting_structure": "a calculated one from the Alexandria database"}, "values": {"band_gap_eV": 2.5, "gap_type": "indirect", "valence_top_at": "zone-boundary point k = (0, 0.5, 0)", "conduction_bottom_at": "near k = (0.4, 0, 0)", "least_direct_gap_eV": 2.63, "least_direct_gap_at": "near k = (0.4, 0, 0)", "band_gap_with_spin_orbit_eV": 2.49}, "ground_state": {"method": "r²SCAN", "program": "dft", "energy_above_hull_meV_per_atom": 47, "band_gap_eV": 1.16, "magnetic_order": "none"}, "notes_on_the_results": {"notes": ["The gap with spin–orbit coupling is HSE06's, less the 0.01 eV that the coupling takes from the gap in r²SCAN on this structure.", "In hindsight, the test on AgO probably shows no error of HSE06's.", "The remaining notes are on the crystal's structure and ground state.", "The crystal lies 47 meV per atom above another structure of this formula, one from the Materials Project in space group I4_1/a."]}, "run_times": {"this_property": ["HSE06 single point with band energies (14 atoms, 108 k-points, bands at 10 k-points): 33 s on 16 vCPUs (AMD EPYC).", "r²SCAN+SOC single point with band energies (14 atoms, 48 k-points, with a search for the band edges over many further k-points): 12 s on 16 vCPUs (AMD EPYC).", "Together these used 12 vCPU-minutes.", "Of these, the runs added for a study of the band edges with spin–orbit coupling (methods run: r²SCAN+SOC) used 3.2 vCPU-minutes.", "A calculation may also rest on runs that weren't added for it."]}}